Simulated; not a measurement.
{"material": "amorphous Al₇₇Hf₂₃ oxide", "family": "amorphous high-κ oxides", "design": {"base": "Al", "second": "Hf", "second_percent": 23, "third": null, "third_percent": 0, "fourth": null, "fourth_percent": 0, "nitrogen": 0}, "nominal_atomic_percent": {"Al": 29.45, "Hf": 8.8, "O": 61.76}, "method": "One cell of this glass, which learned potentials quenched from the melt and DFT then relaxed. One cell's values scatter about the glass's. Springs kept the hot anions from pairing. So fast a quench leaves more disorder than a real glass has, and the composition may really crystallise or unmix. VASP then calculated the cells in r²SCAN+rVV10 at one k-point, without spin. A cell counts as relaxed if no force is over 0.15 eV/Å. A learned potential proposes how the ions follow a strain or a field, and directions in which it slides are pinned. That can leave one cell's modulus a fifth too high. The moduli are Voigt's averages, an upper bound. Neighbours are counted within 1.32 times the cation's usual distance to its three nearest anions, and their means are over the cations. The mean bond length averages each kind of bond's median. The formation energy is from the elements' crystals and molecules, whose runs had their own cutoff and k-meshes, with no correction. The electrons' responses are plain r²SCAN's. The spectrum is of independent electrons on a finer mesh, with the empty bands raised by HSE06's shift. Tauc's line is fitted where α is 30,000 to 200,000 per cm, and no gap is given where it ends well below the cells' lowest transitions. The index is at 633 nm, from ε∞ in a finite field, with that spectrum's dispersion.", "check_against_measurements": {"summary": "Against measurements on dense films and bulk glasses of oxides and oxynitrides, this method's mean error, and its root-mean-square error in a change, were: density 1% low and 5% (45 cases); Young's modulus 18% low and 21% (29 cases); index 1% high and 3% (34 cases); dielectric constant κ 3% low and 37% (76 cases); Tauc gap 13% low and 23% (31 cases, and 1 with no value). Over amorphous materials of all sorts, they were 1% high and 2% for 50 bond lengths, and 1% high and 13% for 53 coordination numbers. No formation energy or thermal conductivity was compared.", "properties": {"density": {"bar": "met", "least_change_taken_as_resolved": "12%"}, "Young's modulus": {"bar": "missed, with an error in a change of 21% (23% among films), against a bar of 11% and 64% for predicting no change", "least_change_taken_as_resolved": "26%"}, "refractive index": {"bar": "missed, with an error in a change of 4.1% among films, against a bar of 3.5% and 19% for predicting no change", "least_change_taken_as_resolved": "7%"}, "dielectric constant κ": {"bar": "missed, with an error in a change of 37% (45% among films), against a bar of 15% and 90% for predicting no change", "least_change_taken_as_resolved": "57%"}, "Tauc gap": {"bar": "missed, with an error in a change of 23%, against a bar of 9% and 39% for predicting no change", "least_change_taken_as_resolved": "26%"}, "mean bond length": {"bar": "missed, with an error in a change of 2.7% among films, against a bar of 2% and 22% for predicting no change", "least_change_taken_as_resolved": "4%"}, "mean coordination number": {"bar": "missed, with an error in a change of 13% (15% among films), against a bar of 10% and 69% for predicting no change", "least_change_taken_as_resolved": "17%"}}}, "atoms_in_the_cell": {"Al": 30, "Hf": 9, "O": 63}, "density_g_per_cm3": 4.85, "youngs_modulus_gpa": 150.4, "mean_coordination": 5.0, "mean_bond_length_angstrom": 1.892, "formation_energy_ev_per_atom": -3.34, "bulk_modulus_gpa": 123.221, "shear_modulus_gpa": 57.999, "failures": [], "structure_from_the_learned_potential": {"cubic_cell_side_angstrom": 10.56, "positions_angstrom": {"Al": [[0.452, 2.892, 1.023], [8.41, 3.147, 0.067], [1.691, 9.663, 1.996], [8.364, 7.586, 5.464], [9.247, 5.844, 0.613], [7.048, 10.03, 7.148], [5.619, 3.008, 8.856], [2.628, 3.01, 10.043], [6.772, 5.238, 7.864], [0.146, 6.462, 2.731], [5.012, 4.79, 5.558], [2.149, 4.29, 2.613], [8.468, 7.336, 8.38], [0.098, 5.155, 5.207], [2.532, 6.897, 4.297], [5.546, 1.786, 0.574], [8.971, 0.46, 1.702], [7.456, 8.745, 3.105], [7.849, 5.712, 3.663], [0.04, 9.381, 4.05], [4.345, 0.003, 8.131], [4.101, 9.72, 0.708], [10.236, 9.24, 7.391], [6.189, 0.297, 3.895], [3.192, 2.342, 6.955], [8.803, 0.863, 8.854], [5.364, 3.172, 3.386], [6.487, 2.09, 6.474], [3.49, 6.875, 1.434], [6.182, 4.81, 1.379]], "Hf": [[5.218, 7.914, 5.364], [2.377, 5.318, 7.28], [10.068, 4.248, 8.361], [2.864, 1.523, 3.276], [6.964, 9.243, 10.275], [0.979, 7.383, 9.904], [4.787, 6.683, 9.475], [1.487, 0.028, 9.376], [2.492, 10.051, 5.781]], "O": [[8.543, 5.439, 8.028], [7.805, 1.061, 7.416], [5.866, 3.243, 5.107], [9.022, 5.834, 5.016], [0.587, 4.908, 3.515], [3.703, 6.634, 7.779], [5.982, 10.11, 8.579], [6.995, 8.486, 6.292], [3.205, 8.566, 1.834], [3.585, 3.536, 3.364], [9.197, 2.591, 9.078], [6.421, 0.543, 5.596], [0.425, 6.499, 1.052], [4.882, 1.818, 7.561], [3.461, 10.139, 9.631], [9.455, 7.686, 6.887], [0.882, 7.821, 3.561], [0.91, 5.713, 8.644], [1.829, 10.303, 3.775], [3.218, 8.398, 4.857], [5.652, 0.078, 0.783], [1.276, 2.582, 2.628], [3.62, 4.005, 6.325], [7.058, 7.19, 4.135], [7.582, 8.421, 1.4], [4.98, 1.391, 3.31], [1.253, 1.84, 10.31], [0.282, 4.051, 6.544], [9.393, 7.092, 9.868], [2.377, 3.407, 8.33], [5.65, 3.144, 1.628], [4.278, 2.409, 10.035], [8.977, 6.102, 2.384], [6.113, 5.903, 6.373], [7.688, 4.805, 0.474], [2.934, 1.461, 5.35], [2.942, 0.425, 1.555], [8.943, 8.755, 4.236], [4.228, 6.177, 4.753], [4.951, 5.959, 0.989], [1.546, 6.15, 5.619], [1.112, 9.256, 0.308], [0.446, 9.682, 5.815], [2.571, 0.682, 7.633], [6.745, 7.058, 8.845], [2.872, 6.816, 10.334], [10.356, 0.279, 8.251], [5.434, 4.783, 9.078], [6.527, 4.728, 3.142], [9.319, 2.211, 1.36], [2.638, 6.04, 2.702], [6.775, 3.485, 7.529], [5.76, 9.162, 3.793], [1.102, 8.698, 8.325], [6.833, 2.374, 10.06], [8.443, 0.183, 10.542], [2.069, 4.01, 0.814], [7.663, 0.148, 2.894], [10.03, 4.246, 0.077], [5.106, 8.364, 10.541], [4.294, 9.491, 6.685], [10.398, 10.169, 2.399], [8.359, 9.232, 8.437]]}}, "structure_relaxed_by_dft": {"cubic_cell_side_angstrom": 10.544, "positions_angstrom": {"Al": [[0.443, 2.893, 1.025], [8.393, 3.14, 0.059], [1.691, 9.648, 2.0], [8.348, 7.563, 5.46], [9.228, 5.841, 0.609], [7.031, 10.027, 7.12], [5.608, 3.004, 8.838], [2.617, 3.002, 10.029], [6.764, 5.231, 7.854], [0.144, 6.453, 2.726], [5.012, 4.788, 5.548], [2.143, 4.287, 2.606], [8.467, 7.321, 8.359], [0.098, 5.134, 5.197], [2.533, 6.891, 4.284], [5.537, 1.774, 0.568], [8.954, 0.458, 1.7], [7.439, 8.722, 3.106], [7.832, 5.696, 3.658], [0.033, 9.366, 4.046], [4.345, 0.004, 8.124], [4.099, 9.71, 0.718], [10.207, 9.233, 7.379], [6.171, 0.289, 3.883], [3.182, 2.339, 6.947], [8.792, 0.854, 8.836], [5.351, 3.167, 3.377], [6.479, 2.09, 6.456], [3.494, 6.867, 1.43], [6.173, 4.797, 1.37]], "Hf": [[5.202, 7.893, 5.38], [2.372, 5.317, 7.259], [10.066, 4.234, 8.355], [2.854, 1.526, 3.277], [6.965, 9.201, 10.25], [0.975, 7.374, 9.892], [4.777, 6.686, 9.453], [1.486, 0.023, 9.36], [2.477, 10.035, 5.782]], "O": [[8.53, 5.43, 8.03], [7.791, 1.071, 7.4], [5.861, 3.239, 5.096], [9.008, 5.812, 5.009], [0.587, 4.899, 3.508], [3.694, 6.651, 7.748], [5.984, 10.09, 8.57], [6.991, 8.472, 6.289], [3.203, 8.555, 1.833], [3.579, 3.538, 3.362], [9.184, 2.582, 9.064], [6.4, 0.537, 5.586], [0.427, 6.48, 1.049], [4.873, 1.811, 7.552], [3.463, 10.121, 9.621], [9.451, 7.66, 6.871], [0.88, 7.814, 3.552], [0.916, 5.706, 8.633], [1.836, 10.286, 3.776], [3.212, 8.385, 4.859], [5.656, 0.07, 0.784], [1.268, 2.583, 2.624], [3.631, 4.001, 6.332], [7.041, 7.169, 4.138], [7.574, 8.391, 1.402], [4.962, 1.387, 3.304], [1.242, 1.833, 10.299], [0.287, 4.04, 6.536], [9.375, 7.099, 9.856], [2.358, 3.398, 8.316], [5.648, 3.131, 1.622], [4.267, 2.402, 10.015], [8.961, 6.079, 2.379], [6.103, 5.909, 6.369], [7.673, 4.794, 0.456], [2.92, 1.469, 5.349], [2.94, 0.43, 1.552], [8.924, 8.732, 4.23], [4.218, 6.164, 4.743], [4.947, 5.948, 0.982], [1.543, 6.137, 5.6], [1.115, 9.239, 0.315], [0.433, 9.669, 5.804], [2.571, 0.677, 7.628], [6.744, 7.076, 8.845], [2.87, 6.812, 10.313], [10.351, 0.296, 8.229], [5.418, 4.782, 9.06], [6.507, 4.72, 3.138], [9.296, 2.208, 1.359], [2.633, 6.036, 2.694], [6.76, 3.485, 7.513], [5.746, 9.141, 3.791], [1.099, 8.693, 8.31], [6.82, 2.366, 10.035], [8.437, 0.172, 10.524], [2.066, 4.009, 0.808], [7.649, 0.144, 2.891], [10.017, 4.243, 0.073], [5.099, 8.349, 10.539], [4.294, 9.481, 6.679], [10.383, 10.16, 2.4], [8.373, 9.231, 8.402]]}}, "run_times": ["melt and quench on the learned potential PET-MAD-S 1.6 (with VASP's single points, to correct its pressure), 6 runs (102 atoms): 4,087 to 11,148 s each on 4 vCPUs (AMD EPYC, Intel Xeon).", "r²SCAN+rVV10 relaxation in VASP, 6 runs (102 atoms): 201 to 461 s each on 16 vCPUs (AMD EPYC, Intel Xeon).", "r²SCAN response to a field in VASP, 4 runs (102 atoms): 662 to 1,243 s each on 16 vCPUs (AMD EPYC).", "r²SCAN+rVV10 force constants in VASP, 4 runs (102 atoms): 458 to 693 s each on 16 vCPUs (AMD EPYC, Intel Xeon).", "r²SCAN+rVV10 elastic constants in VASP, 6 runs (102 atoms): 647 to 1,034 s each on 16 vCPUs (AMD EPYC, Intel Xeon).", "HSE06 levels in VASP, 4 runs (102 atoms): 118 to 156 s each on 16 vCPUs (AMD EPYC).", "r²SCAN optical spectrum in VASP, 4 runs (102 atoms): 335 to 755 s each on 16 vCPUs (AMD EPYC, Intel Xeon)."]}